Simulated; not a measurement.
{"formula": "LaPt2Au3", "space_group": "Imm2", "property": "band gap", "method": {"name": "HSE06, without phonons or spin–orbit coupling", "program": "dft", "known_error": "In our tests HSE06 closed several narrow gaps, of up to 0.3 eV, and an optical one of 0.75 eV. A zero can also be false where the real crystal has a lower symmetry."}, "structure": {"cell": {"a": 5.465, "b": 5.537, "c": 7.702}, "sites": [["La", "2a", 0, 0, 0], ["Pt", "4d", 0, 0.2493, 0.3681], ["Au", "2b", 0, 0.5, 0.7447], ["Au", "4c", 0.2486, 0, 0.6168]], "relaxed_in": "r²SCAN", "starting_structure": "a guess, made by putting other elements into another crystal's structure, and relaxing or resizing it with learned potentials"}, "values": {"band_gap_eV": 0.0, "band_gap_with_spin_orbit_eV": null}, "ground_state": {"method": "r²SCAN", "program": "dft", "energy_above_hull_meV_per_atom": 0, "band_gap_eV": 0.0, "band_gap_with_spin_orbit_eV": 0.0, "magnetic_order": "none"}, "notes_on_the_results": {"notes": ["HSE06 with spin–orbit coupling wasn't run, since so plain a metal would have no gap with it either."]}, "run_times": {"this_property": ["HSE06 single point with band energies (6 atoms, 5×5×5 k-mesh, bands at 10 k-points): 1.8 min on 16 vCPUs (AMD EPYC)."]}}